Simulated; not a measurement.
{"formula": "ScInMo2O8", "space_group": "P-3m1", "property": "relaxed structure and formation energy", "method": {"name": "r²SCAN+U (U = 2.7 eV on Mo)", "program": "dft", "known_error": "On oxides and halides with a U in our tests, it missed measured formation enthalpies by 0.03 eV per atom and volumes by 1% on average. Its competing phases and elements may have used any of our builds. Put on one zero, their energies agreed within 0.13 meV per atom in nine of ten, but about one magnetic run in fifty ended in another state."}, "notes": ["A learned potential took the relaxation's first steps, and DFT finished it. No distortion of lower symmetry was looked for, except any that an order of spins or orbitals brings, so the crystal may be unstable against one.", "The hull is built from a list of measured and predicted phases of these elements, in the same method. Most of those were relaxed by a learned potential and then loosely by DFT, which in a few left the potential's cell as it was.", "The energies of the metals with a U, and of O₂, F₂ and Cl₂, each have a shift that is fitted to measured formation enthalpies.", "A label such as O1 counts that element's sites, in the structure's order.", "Our list of phases has no other structure of this formula, so none was compared.", "In our tests on oxides, the gap in r²SCAN with a U missed measured ones by 0.5 eV on average, and was about as often too wide as too narrow."], "values": {"formation_energy_eV_per_atom": -2.255, "energy_above_hull_meV_per_atom": 150, "band_gap_eV": 3.03, "gap_is_direct": false, "least_direct_gap_eV": 3.05, "density_g_per_cm3": 3.73, "volume_Å3_per_atom": 17.81, "magnetic_order": "none", "dimensions_of_bonding": 3, "is_polar": false, "nearest_neighbours_Å": {"Mo–O": 1.72, "Sc–O": 2.09, "In–O": 2.91}, "neighbours": {"Sc": "6 O at 2.09 Å [ScO₆ octahedron]", "In": "12 O (6 at 2.91 and 6 at 3.36 Å)", "Mo": "4 O (1 at 1.72 and 3 at 1.78 Å) [MoO₄ tetrahedron]", "O1": "1 Mo at 1.72 Å and 3 In at 3.36 Å", "O2": "1 Mo at 1.78 Å, 1 Sc at 2.09 Å (Mo–O–Sc 161°) and 1 In at 2.91 Å"}, "shortest_distances_of_other_pairs_Å": {"Sc–In": 3.64, "Sc–Mo": 3.82, "In–Mo": 3.82}, "lowest_mixture_of_other_formulas": [{"formula": "Sc2Mo3O12", "space_group": "Pbcn", "share_of_atoms": 0.472, "formation_energy_eV_per_atom": -2.571, "structure_is_from": "the Materials Project"}, {"formula": "MoO2", "space_group": "P4_2/mnm", "share_of_atoms": 0.25, "formation_energy_eV_per_atom": -2.052, "structure_is_from": "the Materials Project"}, {"formula": "In2O3", "space_group": "Ia-3", "share_of_atoms": 0.208, "formation_energy_eV_per_atom": -1.94, "structure_is_from": "the Materials Project"}, {"formula": "Sc2O3", "space_group": "Ia-3", "share_of_atoms": 0.069, "formation_energy_eV_per_atom": -3.946, "structure_is_from": "the Materials Project"}], "energy_above_that_mixture_meV_per_atom": 150}, "structure": {"cell": {"a": 5.82, "c": 7.285}, "sites": [["Sc", "1a", 0, 0, 0], ["In", "1b", 0, 0, 0.5], ["Mo", "2d", "1/3", "2/3", 0.2497], ["O", "2d", "1/3", "2/3", 0.4859], ["O", "6i", 0.1655, 0.8345, 0.1725]], "relaxed_in": "r²SCAN+U (U = 2.7 eV on Mo)", "before_relaxation": {"source": "a calculated one from the Open Quantum Materials Database", "space_group": "P-3m1", "cell": {"a": 5.804, "c": 7.126}, "sites": [["Sc", "1a", 0, 0, 0], ["In", "1b", 0, 0, 0.5], ["Mo", "2d", "1/3", "2/3", 0.2578], ["O", "2d", "1/3", "2/3", 0.5026], ["O", "6i", 0.1639, 0.8361, 0.1779]]}}, "notes_on_the_results": {"notes": ["Through its 6 O, Sc shares faces with 2 In, and corners with 6 Mo. Through its 12 O, In shares faces with 2 Sc, and edges with 6 In and 6 Mo. Through its 4 O, Mo shares edges with 3 In, and corners with 3 Sc.", "The formation energy is relative to hcp Sc (ferromagnetic in r²SCAN, unlike the real metal; the moments lower that metal by about 40 meV per Sc atom), tetragonal In, Mo's fitted energy and O₂'s fitted energy.", "No moments survive from a start with parallel spins.", "Occupations of the d shells' natural orbitals, out of 1 for each spin, with U = 2.7 eV on Mo: Mo, 0.40 × 3, 0.38 × 2 in both spins.", "The band gap is indirect, from A to Γ. The least direct gap lies at A."]}, "run_times": {"relaxation_and_ground_state": ["The learned potential PET-MAD, first guess at the structure, which DFT may not use (12 atoms): 18 s on 4 vCPUs (AMD EPYC).", "r²SCAN+U single point (12 atoms, 4×4×4 k-mesh, spin-polarised): 15 s on 4 vCPUs (AMD EPYC).", "r²SCAN+U relaxation (12 atoms, 4×4×4 k-mesh, 6 steps): 26 s on 4 vCPUs (AMD EPYC).", "r²SCAN+U relaxation (12 atoms, 240 k-points, 2 steps): 8 s on 16 vCPUs (AMD EPYC).", "r²SCAN+U single point with band energies, 2 runs (12 atoms, 240 k-points): 13 s (bands at 7 k-points) and 21 s (bands at 39 k-points) on 4 vCPUs (AMD EPYC).", "Together these used 8.3 vCPU-minutes."]}}